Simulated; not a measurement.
{"formula": "Ti3Au4", "space_group": "I4/mmm", "property": "magnetic ground state among collinear orders", "method": {"name": "r²SCAN", "program": "dft", "known_error": "On metals with no moment on V to Ni or in an f shell in our tests, it told rightly whether a magnet has a net moment or is an antiferromagnet in 4 of 7, gave moments to 7 of 18 that have no magnetic order, and made weak magnets' moments several times too large. Its competing phases and elements may have used any of our builds. Put on one zero, their energies agreed within 0.13 meV per atom in nine of ten, but about one magnetic run in fifty ended in another state."}, "notes": ["The moments are spins alone, and a site's is that within a sphere whose radius is about 0.4 of its atom's shortest bond.", "A label such as Ti1 counts that element's sites, in the structure's order.", "The values with spin–orbit coupling rest on a further run, with no atom moved and the spins started along c. All the others leave it out.", "The polarisation is averaged over about 0.1 eV.", "r²SCAN can give a metal moments that are too large, or that the real one lacks, and can choose the wrong order."], "caution": "Some of these results are doubtful; see the notes after them.", "values": {"magnetic_order": "ferromagnetic", "kind_of_order_is_decided_in_this_method": false, "net_moment_μB_per_formula_unit": 0.64, "magnetisation_T": 0.063, "site_moments_μB": {"Ti1": 0.52}, "spin_polarisation_at_fermi_level_percent": 3, "with_spin_orbit": {"sizes_of_spin_moments_μB": {"Ti": {"from": 0.0, "to": 0.47}}, "net_spin_moment_μB_per_formula_unit": 0.6}, "without_it_on_the_same_k_points": {"sizes_of_spin_moments_μB": {"Ti": {"from": 0.0, "to": 0.53}}, "net_spin_moment_μB_per_formula_unit": 0.68}, "list_of_orders": [{"order": "parallel spins", "energy_meV_per_magnetic_atom": 0}, {"order": "the ground state's order", "energy_meV_per_magnetic_atom": 3.9}, {"order": "spins opposed in 1/4 of the Ti1–Ti1 pairs at 3.37 Å and half at 4.77 Å", "energy_meV_per_magnetic_atom": 16.7}]}, "structure": {"cell": {"a": 3.37, "c": 20.77}, "sites": [["Ti", "2a", 0, 0, 0], ["Ti", "4e", 0, 0, 0.2896], ["Au", "4e", 0, 0, 0.1454], ["Au", "4e", 0, 0, 0.4313]], "relaxed_in": "r²SCAN", "starting_structure": "a calculated one, made by putting other elements into a structure from the Materials Project or the Crystallography Open Database and relaxing it with the learned potential PET-OMat"}, "ground_state": {"method": "r²SCAN", "program": "dft", "energy_above_hull_meV_per_atom": 8}, "notes_on_the_results": {"notes": ["By their coarse meshes of k-points, the list's energies can be several meV off.", "The magnetic order is undecided, since the lowest states are too close to rank with confidence. One of them has opposed spins and no net moment, and the values are for another.", "This is the lowest state found from seven collinear starts. The list's distances and energies, per magnetic atom, are from rougher runs with fewer k-points, on the structure relaxed from parallel spins. With the full k-points, and relaxed only where that promised a gain, the best other state lies 1.7 meV per magnetic atom higher. The list leaves out further states, from +26 up. The atoms that count as magnetic here are 1/3 of the Ti."]}}